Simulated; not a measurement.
{"formula": "AuAs4", "space_group": "P2_1/c", "property": "electric field gradients and quadrupole couplings", "method": {"name": "r²SCAN", "program": "dft", "known_error": "These runs use's own PAW data, which differ from the ground state's."}, "notes": ["The gradients are for atoms at rest. Vzz is the tensor's principal value of largest size. A coupling is the size of eQVzz/h, for the isotope's tabulated quadrupole moment Q (Stone, IAEA, INDC(NDS)-0833, 2021). A site's number counts its element's sites in the structure's order.", "Spin–orbit coupling is left out, which can move the gradients at and beside Au. In our tests it moved some heavy elements' by next to nothing, and Bi's in Bi₂Se₃ by over half."], "caution": "Some of these results are doubtful; see the notes after them.", "values": {"sites": {"Au": {"Vzz_1e21_V_per_m2": 11.5, "asymmetry": 0.9, "Vzz_axis": "towards a neighbouring As", "isotope": "197Au", "quadrupole_coupling_size_MHz": 152, "highest_NQR_line_MHz": 85.7}, "As1": {"Vzz_1e21_V_per_m2": -9.18, "asymmetry": 0.55, "isotope": "75As", "quadrupole_coupling_size_MHz": 69.0, "highest_NQR_line_MHz": 36.2}, "As2": {"Vzz_1e21_V_per_m2": -8.21, "asymmetry": 0.44, "isotope": "75As", "quadrupole_coupling_size_MHz": 61.7, "highest_NQR_line_MHz": 31.9}}}, "structure": {"cell": {"a": 5.443, "b": 5.472, "c": 7.645, "beta": 97.16}, "sites": [["Au", "2a", 0, 0, 0], ["As", "4e", 0.221, 0.2009, 0.7528], ["As", "4e", 0.3878, 0.6384, 0.0885]], "relaxed_in": "r²SCAN", "starting_structure": "a calculated one, made by putting other elements into a structure from the Materials Project or the Crystallography Open Database and relaxing it with the learned potential PET-OMat"}, "ground_state": {"method": "r²SCAN", "program": "dft", "energy_above_hull_meV_per_atom": 46, "magnetic_order": "none"}, "notes_on_the_results": {"notes": ["By Löwdin's projections in the DFT code, Au's d orbitals hold 9.59 electrons, and dxy + dx²−y² − (dxz + dyz)/2 − dz² is −0.13, with z along the axis of Vzz. These counts move charge from anions to cations, so they compare only between sites with like neighbours, and to about 0.03 electron. A positive imbalance makes Vzz more positive, but uneven p orbitals, which aren't counted, often outweigh it.", "The gradient at Au is less sure than the known error says. Those of linear gold(I) were 11 to 38% too small, and those of square-planar gold(III) up to 1.9 mm/s off, most of all where the measured one is near zero.", "At As1 and As2, a coarser mesh of k-points may change the gradient by up to a quarter, or by 0.04 × 10²¹ V/m² where it is small.", "Where the asymmetry is near 1, Vzz's sign and axis say little."]}, "run_times": {"this_property": ["r²SCAN single point with electric field gradients (10 atoms, 1,760 k-points): 84 s on 16 vCPUs (Intel Xeon).", "r²SCAN single point with electric field gradients on a coarser k-mesh as a check (10 atoms, 792 k-points): 4.3 min on 4 vCPUs (Intel Xeon).", "r²SCAN single point (10 atoms, 400 k-points): 18 s on 16 vCPUs (AMD EPYC).", "Together these used 44 vCPU-minutes."]}}